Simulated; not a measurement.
{"formula": "LaSnOSe2", "space_group": "P4/nmm", "property": "band gap", "method": {"name": "HSE06, without phonons or spin–orbit coupling, but for the values that name the coupling", "program": "dft", "known_error": "In our tests HSE06 closed several narrow gaps, of up to 0.3 eV, and an optical one of 0.75 eV. A zero can also be false where the real crystal has a lower symmetry."}, "notes": ["The calculation keeps the crystal's symmetry, so it could miss a gap that needs orbitals or charges to order, or atoms to pair."], "structure": {"origin_choice": 2, "cell": {"a": 4.018, "c": 14.625}, "sites": [["La", "2c", 0.25, 0.25, 0.0859], ["Sn", "2c", 0.25, 0.25, 0.6323], ["O", "2a", 0.75, 0.25, 0], ["Se", "2c", 0.25, 0.25, 0.4012], ["Se", "2c", 0.25, 0.25, 0.8058]], "relaxed_in": "r²SCAN+rVV10", "starting_structure": "a calculated one from the Alexandria database"}, "values": {"band_gap_eV": 0.0, "band_gap_with_spin_orbit_eV": 0.0}, "ground_state": {"method": "r²SCAN+rVV10", "program": "dft", "energy_above_hull_meV_per_atom": 36, "band_gap_eV": 0.0, "band_gap_with_spin_orbit_eV": 0.0, "magnetic_order": "none"}, "notes_on_the_results": {"notes": ["When HSE06 is made self-consistent with spin–orbit coupling, there is still no gap."]}, "run_times": {"this_property": ["HSE06 single point with band energies (10 atoms, 98 k-points, bands at 8 k-points): 39 s on 16 vCPUs (Intel Xeon).", "r²SCAN+SOC single point with band energies (10 atoms, 128 k-points, with a search for the band edges over many further k-points): 15 s on 16 vCPUs (AMD EPYC).", "HSE06+SOC single point with band energies (10 atoms, 98 k-points, bands at 3 k-points): 2.9 min on 32 vCPUs (AMD EPYC).", "r²SCAN single point, 2 runs (10 atoms): 6 s (36 k-points) and 18 s (392 k-points) on 4 vCPUs (AMD EPYC).", "r²SCAN single point with band energies (10 atoms, 196 k-points, bands at 111 k-points): 9 s on 16 vCPUs (AMD EPYC).", "Together these used 1.8 vCPU-hours."]}}